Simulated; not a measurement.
{"formula": "BaSrAg2Te2F2", "space_group": "P4mm", "property": "spin–orbit splittings at the band edges", "method": {"name": "r²SCAN with spin–orbit coupling", "program": "dft", "known_error": "In our tests on 11 semiconductors with no atom heavier than tellurium, r²SCAN's split-off energies were typically 5% under the measured ones (in Carrier and Wei, arXiv:cond-mat/0403409), while its gaps are usually too narrow, and its spin splittings have had only one test against measurement (Sakano et al., arXiv:1205.3005)."}, "notes": ["The bands, and so the gap, were made self-consistent with spin–orbit coupling, with no atom moved.", "The remaining notes are on the crystal's structure and ground state.", "r²SCAN puts Cu's and Ag's filled d levels too high, so such a compound's gap is typically 0.6 to 1.1 eV too narrow, and can close.", "With spin–orbit coupling a gap in r²SCAN is usually too narrow, so it needn't be nearer the real one than the gap without."], "caution": "Some of these results are doubtful; see the notes after them.", "values": {"r²SCAN_gap_without_the_coupling_eV": 1.92, "r²SCAN_gap_with_the_coupling_eV": 1.72, "valence_top_at": "Γ", "conduction_bottom_at": "Γ", "valence_spin_splitting_meV": 0, "valence_spin_splitting_coefficient_α_eV_Å": "under 0.05", "conduction_spin_splitting_meV": 0, "conduction_spin_splitting_coefficient_α_eV_Å": 0.12}, "structure": {"cell": {"a": 4.439, "c": 9.715}, "sites": [["Ag", "2c", 0.5, 0, 0], ["Ba", "1a", 0, 0, 0.3634], ["Sr", "1b", 0.5, 0.5, 0.6436], ["Te", "1a", 0, 0, 0.8091], ["Te", "1b", 0.5, 0.5, 0.1925], ["F", "2c", 0.5, 0, 0.5159]], "relaxed_in": "r²SCAN", "starting_structure": "a calculated one from the Open Quantum Materials Database"}, "ground_state": {"method": "r²SCAN", "program": "dft", "energy_above_hull_meV_per_atom": 7, "magnetic_order": "none"}, "notes_on_the_results": {"notes": ["Without the coupling, the valence edge at Γ has three levels within 999 meV. With it, the second pair of levels there lies 345 meV lower than the first, and the third 1.29 eV lower. The closest fit to one threefold level has a split-off energy of 604 meV. That doesn't count as a value, since levels so far apart may be unrelated, and fit by chance.", "Without the coupling, the conduction edge isn't a threefold level that lies clear of the other bands, so it gets no split-off energy.", "Spins at the valence edge: the band's two branches lie within 1 meV of each other. Near Γ they have no splitting that is linear in k, or one with a coefficient under 0.05 eV Å.", "Spins at the conduction edge: the band's two branches lie within 1 meV of each other. Near Γ they part by 2αk, with a linear coefficient α of 0.12 eV Å across [0 0 1] and next to nothing along it. The spins circle round the point at right angles to k, in Rashba's pattern. Their component along any one axis makes up at most 50% of their squared length, with each direction of k weighted by its splitting squared. Rashba's pattern makes up 100% of the spins' squared length, with the same weights."]}, "run_times": {"this_property": ["r²SCAN+SOC single point with band energies (8 atoms, 75 k-points, with a search for the band edges over many further k-points): 29 s on 16 vCPUs (AMD EPYC)."]}}